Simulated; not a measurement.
{"formula": "SiH3Te", "space_group": "P-1", "property": "spin–orbit splittings at the band edges", "method": {"name": "r²SCAN with spin–orbit coupling", "program": "dft", "known_error": "In our tests on 11 semiconductors with no atom heavier than tellurium, r²SCAN's split-off energies were typically 5% under the measured ones (in Carrier and Wei, arXiv:cond-mat/0403409), while its gaps are usually too narrow, and its spin splittings have had only one test against measurement (Sakano et al., arXiv:1205.3005)."}, "notes": ["The bands, and so the gap, were made self-consistent with spin–orbit coupling, with no atom moved.", "The crystal has an inversion, which with time reversal keeps every level twofold, so no band's spins are split.", "Coordinates of k are in the reciprocal axes of the conventional cell."], "caution": "The crystal's structure or ground state is in some doubt; see the notes after the results.", "values": {"r²SCAN_gap_without_the_coupling_eV": 0.34, "r²SCAN_gap_with_the_coupling_eV": 0.33, "valence_top_at": "near k = (−0.11, 0.5, 0.35)", "conduction_bottom_at": "near k = (0.22, 0.5, 0.41)", "valence_spin_splitting_meV": 0, "valence_spin_splitting_coefficient_α_eV_Å": 0, "conduction_spin_splitting_meV": 0, "conduction_spin_splitting_coefficient_α_eV_Å": 0}, "structure": {"cell": {"a": 4.547, "b": 5.762, "c": 7.038, "alpha": 88.21, "beta": 86.15, "gamma": 88.5}, "sites": [["Si", "2i", 0.1855, 0.2421, 0.3044], ["H", "2i", 0.1406, 0.7418, 0.6918], ["H", "2i", 0.2785, 0.0163, 0.3915], ["H", "2i", 0.2982, 0.4372, 0.4093], ["Te", "2i", 0.4128, 0.2624, 0.9699]], "relaxed_in": "r²SCAN+rVV10", "starting_structure": "a calculated one from the Alexandria database"}, "ground_state": {"method": "r²SCAN+rVV10", "program": "dft", "energy_above_hull_meV_per_atom": 51, "magnetic_order": "none"}, "notes_on_the_results": {"notes": ["Without the coupling, neither edge is a threefold level that lies clear of the other bands, so no split-off energy is given.", "The remaining notes are on the crystal's structure and ground state.", "The crystal's relaxation began in space group P1 with 10 atoms in the primitive cell, and ended within 0.03 Å of the higher symmetry of space group P-1.", "Started from a learned potential's guess instead, DFT relaxes the crystal into another form, with space group P-1 and 17.83 Å³ per atom, which is 4 meV per atom lower.", "In r²SCAN+rVV10, a gap as narrow as this crystal's is often half the real one, or less."]}, "run_times": {"this_property": ["r²SCAN single point (10 atoms, 48 k-points): 9 s on 4 vCPUs (Intel Xeon).", "r²SCAN single point (10 atoms, 210 k-points): 10 s on 16 vCPUs (Intel Xeon).", "r²SCAN single point with band energies, 3 runs (10 atoms, 126 k-points): from 5 s (bands at 75 k-points) to 15 s (bands at 364 k-points) on 16 vCPUs, summing to 29 s.", "r²SCAN single point with band energies (10 atoms, 126 k-points, bands at 15 k-points): 20 s on 4 vCPUs (Intel Xeon).", "r²SCAN+SOC single point with band energies (10 atoms, 90 k-points, with a search for the band edges over many further k-points): 51 s on 16 vCPUs (Intel Xeon).", "Together these used 26 vCPU-minutes."]}}